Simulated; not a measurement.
{"formula": "PuOsB4", "space_group": "Cmmm", "property": "plasma frequency and Fermi velocity", "method": {"name": "r²SCAN", "program": "The DFT code and BoltzTraP2 26.3.1", "known_error": "In our tests on 28 metals, its plasma frequencies missed the measured ones by 13% in the median and were mostly too high, most of all in the magnets Fe and FeSn, at 1.7 and 2.6 times the measured."}, "notes": ["BoltzTraP2 interpolated the bands from 392 irreducible k-points. The sums over the Fermi surface are at 300 K, without spin–orbit coupling. The plasma frequency is Drude's, unscreened. All electrons are taken to have one mean free path λ, which isn't calculated. Correlations that make electrons heavier are left out.", "In reality an actinide's 5f bands are much changed by spin–orbit coupling and by correlation, which are left out, so these figures are only a rough guide wherever those bands reach the Fermi level.", "These are the figures of the magnetic order that is given, and can change much with that order.", "The remaining notes are on the crystal's structure and ground state.", "A partly filled 5f shell has several states in r²SCAN, and a calculation can end in one that is up to 0.1 eV per atom above the lowest, with another gap and another ranking of the magnetic orders. In our tests, r²SCAN's volumes for metals with moments on plutonium ran from 6% too small to 10% too large.", "The ground state's moments on plutonium are the spins alone, without the orbital moments that spin–orbit coupling brings. The real moments on plutonium, and their order, may be quite different, and in many such metals they vanish.", "DFT can miss strong correlation in the 5f bands of plutonium, so the real states at the Fermi level may be quite different.", "r²SCAN can give a metal moments that are too large, or that the real one lacks, and can choose the wrong order."], "values": {"plasma_frequency_eV": 1.62, "rms_fermi_velocity_1e5_m_per_s": 1.71, "resistivity_times_mean_free_path_1e-16_ohm_m2": 40.9, "lowest_plasma_frequency_eV": 1.3, "highest_plasma_frequency_eV": 1.76, "resistivity_times_mean_free_path_along_best_axis_1e-16_ohm_m2": 27.0, "resistivity_times_mean_free_path_along_worst_axis_1e-16_ohm_m2": 96.4}, "structure": {"cell": {"a": 7.391, "b": 9.452, "c": 3.545}, "sites": [["Pu", "4i", 0, 0.1993, 0], ["Os", "4g", 0.3148, 0, 0], ["B", "4h", 0.124, 0, 0.5], ["B", "4j", 0, 0.4081, 0.5], ["B", "8q", 0.2207, 0.3421, 0.5]], "relaxed_in": "r²SCAN", "starting_structure": "a calculated one from the Materials Project"}, "ground_state": {"method": "r²SCAN", "program": "dft", "energy_above_hull_meV_per_atom": 0, "magnetic_order": "antiferromagnetic"}, "notes_on_the_results": {"notes": ["The plasma frequency is 1.76 eV along a, 1.75 along c and 1.30 along b, with a root mean square of 1.62. On their own k-mesh, these sums have 0.35 states per eV and atom at the Fermi level.", "The resistivity times λ is 27.0 × 10⁻¹⁶ Ω m² along c, 38.7 along a and 96.4 along b, with a harmonic mean of 40.9."]}, "run_times": {"this_property": ["r²SCAN single point with band energies, 5 runs (24 atoms, 392 k-points, spin-polarised): from 41 s (bands at 60 k-points) to 77 s (bands at 392 k-points) on 16 vCPUs (AMD EPYC), summing to 5.2 min.", "BoltzTraP2, band interpolation and Boltzmann transport, 3 runs (24 atoms, 14 bands): from 4 s (60 irreducible k-points) to 5 s (392 irreducible k-points) on 4 vCPUs (AMD EPYC), summing to 14 s.", "Together these used 84 vCPU-minutes."]}}